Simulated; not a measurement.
{"formula": "AlP", "space_group": "F-43m", "property": "a dopant's or impurity's charge states, levels and formation energy", "of": {"defect": "Mo on Al's site"}, "series": ["Guests on Al's site in AlP (F-43m)", "Mo on Al's site in different crystals"], "results": {"r²SCAN": {"method": {"name": "r²SCAN supercell at one k-point, searched from several starting structures in PBEsol, corrected for its size, and set against HSE06's band edges, with the energies of the states that are stable or nearly so from a larger supercell of 128 atoms", "program": "VASP 6.6.1 for the supercells and the alignment of the band edges, and our DFT code for the host's permittivities, gap in HSE06 and competing phases, with our own scripts for the search, the relaxations and the size correction", "known_error": "As it's run here, against 33 measured levels of 4d and 5d metals on a site (21 in Si or Ge), this method was 0.18 eV off on average, or 14% of the gap (35% at worst), and mostly too high, where guessing mid-gap is 26% off. Any that it didn't find in the gap (5) count as at its edge. That passed our mark. The tests of the method as it's run here weren't blind: the calculation, and our rules for which values count, were refined after results on those cases had been seen, though nothing was fitted to them. Formation energies were checked only for 8 interstitial 3d metals in Si, and were 0.43 eV (16%) from measured ones on average, and mostly too low.", "formation_energies": "They are VASP's, all lowered by 0.01 eV, which is our DFT code's difference from it on single points at a charge of +1, each with its own elements. That is because VASP's PAW files here are lighter."}, "values": {"host_band_gap_in_HSE06_eV": 2.28, "stable_charges": [1, 0, -1], "transition_levels": [{"charges": "+1/0", "above_valence_band_eV": 1.62, "below_conduction_band_eV": 0.66}, {"charges": "0/-1", "above_valence_band_eV": 2.18, "below_conduction_band_eV": 0.1}], "formation_energy_with_fermi_level_at_valence_band_top_eV": {"+3": 2.01, "+2": 1.54, "+1": 1.44, "0": 3.06, "-1": 5.24, "-2": 8.24}, "formation_energy_with_fermi_level_in_mid_gap_eV": 2.58, "growth_for_these_energies": {"favours_the_defect": "most", "chemical_potentials_from_elements_at_0_K_eV": {"Mo": -1.16, "Al": -1.24}, "in_equilibrium_with": ["solid MoP from the Materials Project"]}, "unpaired_electrons": {"+1": 2, "0": null, "-1": null}, "capture_of_a_carrier": {"charge_before": 0, "captures": "hole", "zero_phonon_line_eV": 1.62, "relaxation_energy_eV": 0.24, "mean_phonon_energy_meV": 41, "huang_rhys_factor": 6.0, "classical_barrier_to_nonradiative_capture_eV": 1.92, "emission_peak_if_radiative_eV": 1.37, "emission_width_at_300_K_eV": 0.29}}, "bader_charges": {"method": "Bader's partition of r²SCAN's density in our DFT code, on VASP's structures and spins, in units of e. They are usually much smaller than formal charges.", "by_the_cell's_charge": {"+1": {"guest": 1.09, "atom_that_it_replaces": 2.21, "nearest_neighbours": [{"element": "P", "count": 4, "mean_charge": -1.77, "in_the_perfect_crystal": -2.21}]}, "0": {"guest": 1.0, "atom_that_it_replaces": 2.21, "nearest_neighbours": [{"element": "P", "count": 4, "mean_charge": -1.89, "in_the_perfect_crystal": -2.21}]}, "−1": {"guest": 0.8, "atom_that_it_replaces": 2.21, "nearest_neighbours": [{"element": "P", "count": 4, "mean_charge": -1.94, "in_the_perfect_crystal": -2.21}]}}}, "second_code": {"method": "Our DFT code repeated the stable states in r²SCAN as single points on VASP's structures and spins, with its own PAW files and its own energies of the elements. It then searched each for a lower electronic state, with the spin free and the atoms held. The structures, the band edges, any change in a larger supercell and any hydrogen-like estimate are taken from the first calculation, so those aren't checked.", "levels_above_valence_band": {"(+1/0)": {"VASP_eV": 1.62, "dft_eV": 1.61, "difference_as_percent_of_the_gap": -0.2}, "(0/−1)": {"VASP_eV": 2.18, "dft_eV": 2.19, "difference_as_percent_of_the_gap": 0.5}}, "formation_energy_from_the_elements_in_mid_gap": {"VASP_eV": 2.67, "dft_eV": 2.66, "difference_as_percent": -0.3}, "search_by_charge": {"+1": "It found no state more than 0.05 eV lower.", "0": "It found no state more than 0.05 eV lower.", "−1": "It found no state more than 0.05 eV lower."}}}, "HSE06": {"method": {"name": "HSE06 supercell at one k-point, with the atoms relaxed from where r²SCAN left them after a search in PBEsol, and also from where the other hybrid did, and corrected for its size, with r²SCAN's changes of energy in a larger supercell of 128 atoms", "program": "Our DFT code, after the semilocal runs in VASP 6.6.1, with our own scripts for the search, the relaxations and the size correction", "known_error": "As it's run here, against 33 measured levels of 4d and 5d metals on a site (21 in Si or Ge), this method was 0.12 eV off on average, or 10% of the gap (32% at worst), and mostly too high, where guessing mid-gap is 26% off. Any that it didn't find in the gap (6) count as at its edge. That passed our mark. The tests of the method as it's run here weren't blind: the calculation, and our rules for which values count, were refined after results on those cases had been seen, though nothing was fitted to them."}, "values": {"host_band_gap_eV": 2.28, "stable_charges": [1, 0, -1], "transition_levels": [{"charges": "+1/0", "above_valence_band_eV": 1.46, "below_conduction_band_eV": 0.83}, {"charges": "0/-1", "above_valence_band_eV": 2.08, "below_conduction_band_eV": 0.2}], "capture_of_a_carrier": {"charge_before": 0, "captures": "hole", "zero_phonon_line_eV": 1.46, "relaxation_energy_eV": 0.26, "mean_phonon_energy_meV": 41, "huang_rhys_factor": 6.2, "classical_barrier_to_nonradiative_capture_eV": 1.4, "emission_peak_if_radiative_eV": 1.2, "emission_width_at_300_K_eV": 0.3}}}, "DD-RSH-CAM": {"method": {"name": "DD-RSH-CAM supercell at one k-point, with the atoms relaxed from where r²SCAN left them after a search in PBEsol, and corrected for its size, with r²SCAN's changes of energy in a larger supercell of 128 atoms", "program": "Our DFT code, after the semilocal runs in VASP 6.6.1, with our own scripts for the search, the relaxations and the size correction", "known_error": "As it's run here, against 31 measured levels of 4d and 5d metals on a site (21 in Si or Ge), this method was 0.17 eV off on average, or 13% of the gap (32% at worst), and mostly too high, where guessing mid-gap is 25% off. Any that it didn't find in the gap (6) count as at its edge. That passed our mark. It gave no value for 2 more. The tests of the method as it's run here weren't blind: the calculation, and our rules for which values count, were refined after results on those cases had been seen, though nothing was fitted to them."}, "values": {"host_band_gap_eV": 2.49, "stable_charges": [1, 0, -1], "transition_levels": [{"charges": "+1/0", "above_valence_band_eV": 1.53, "below_conduction_band_eV": 0.96}, {"charges": "0/-1", "above_valence_band_eV": 2.17, "below_conduction_band_eV": 0.32}], "capture_of_a_carrier": {"charge_before": 0, "captures": "hole", "zero_phonon_line_eV": 1.53, "relaxation_energy_eV": 0.3, "mean_phonon_energy_meV": 41, "huang_rhys_factor": 7.2, "classical_barrier_to_nonradiative_capture_eV": 1.28, "emission_peak_if_radiative_eV": 1.23, "emission_width_at_300_K_eV": 0.32}}}}, "agreement": "The functionals r²SCAN, HSE06 and DD-RSH-CAM agree that this defect can turn positive (a donor level) or negative (an acceptor level), and that it is stable at a charge of +1, 0 and −1. A level counts here however deep it is, and needn't dope the crystal. Of the levels that can be compared, (+1/0) differs most: r²SCAN, HSE06 and DD-RSH-CAM put it 71%, 64% and 61% of the way up their gaps, and differ by 10% of the gap. These results aren't independent: the hybrids start from r²SCAN's structures and spins, or from each other's, and try no other charge, and r²SCAN takes HSE06's band edges. At a charge of −1 their spins differ, with a net moment of 0 μB in r²SCAN, 4 μB in HSE06 and 4 μB in DD-RSH-CAM.", "formation_energy_from_the_elements_in_mid_gap": {"about": "The guest comes from its element at 0 K, and any atom that it replaces returns to its own, so no compound limits their chemical potentials. The Fermi level is in the middle of HSE06's gap, and each method has its own lowest charge there. The elements have r²SCAN's structures and magnetic orders in each method, but for weak moments and moves worth under 0.05 eV, and any change that r²SCAN found in a larger supercell is added in each. Unless it's noted otherwise, the r²SCAN and rev-vdW-DF2 values are VASP's, shifted by our DFT code's difference from it on single points in r²SCAN. The HSE06 value comes from the same code and supercells as its levels, with no dispersion forces. The rev-vdW-DF2 value comes from single points in VASP on r²SCAN's structures and spins, at each charge within 0.5 eV of the lowest in r²SCAN. HSE06's and rev-vdW-DF2's formation energies haven't been checked against measurements. HSE06's value rests on elemental Mo, and a hybrid is poorly suited to a metal with partly filled d bands.", "r²SCAN": {"program": "VASP, shifted towards our DFT code", "charge": 1, "energy_eV": 2.66}, "HSE06": {"program": "our DFT code", "charge": 1, "energy_eV": 2.8, "by_charge_with_fermi_level_at_valence_band_top_eV": {"+1": 1.66, "0": 3.11, "−1": 5.19}}, "rev-vdW-DF2": {"program": "VASP, shifted towards our DFT code", "charge": 1, "energy_eV": 3.04}, "agreement": {"on_the_sign": "they agree", "spread_eV": 0.38, "spread_as_percent_of_the_mean_size": 13}}, "explaining_quantities": {"about": "These are for the first supercell, and the charges that came out stable, except those whose energy is only an estimate. Each functional relaxes from the last one's structure, and stops once it's predicted to gain under 8 meV more (16 in r²SCAN, after its first step), so distances may be a few hundredths of an Å off its own minimum, or still the last one's. One k-point can split bonds that should be equal, by as much as 6% for a soft centre in a narrow gap, and so a splitting of that size doesn't show a real distortion. A guest's move off its site may be false too. Orbitals are Kohn–Sham ones at the supercell's one k-point, which misses the band edges, and count from that functional's own valence-band top with no correction for the cell's charge, so they aren't transition levels. The nearest atoms needn't all be bonded.", "host_band_edges_on_r²SCAN's_structure_with_the_mean_potentials_aligned": {"r²SCAN": {"valence_band_top_eV": 0.0, "conduction_band_bottom_eV": 1.93}, "HSE06": {"valence_band_top_eV": -0.3, "conduction_band_bottom_eV": 1.98}}, "host_static_permittivity_in_r²SCAN_principal_values": [9.5, 9.5, 9.5], "r²SCAN": {"moments_and_shares": "within VASP's atomic spheres", "nearest_atoms_of_the_replaced_atom_Å": {"P": [2.37, 2.37, 2.37, 2.37]}, "by_charge": {"+1": {"nearest_atoms_Å": {"P": [2.39, 2.39, 2.4, 2.4]}, "guest_off_its_site_Å": 0.06, "largest_move_of_a_host_atom_Å": 0.06, "the_cell's_moment_μB": 2, "moment_on_the_guest_μB": 1.63, "highest_filled_orbital": {"eV": -0.02, "percent_on_the_guest": 63}, "lowest_empty_orbital": {"eV": 1.54, "percent_on_the_guest": 69}}, "0": {"is_settled": false, "nearest_atoms_Å": {"P": [2.42, 2.42, 2.42, 2.43]}, "guest_off_its_site_Å": 0.06, "largest_move_of_a_host_atom_Å": 0.12, "the_cell's_moment_μB": 3, "moment_on_the_guest_μB": 2.15, "highest_filled_orbital": {"eV": 1.31, "percent_on_the_guest": 70}, "lowest_empty_orbital": {"eV": 1.9, "percent_on_the_guest": 67}}, "-1": {"is_settled": false, "nearest_atoms_Å": {"P": [2.35, 2.35, 2.38, 2.39]}, "guest_off_its_site_Å": 0.01, "largest_move_of_a_host_atom_Å": 0.03, "the_cell's_moment_μB": 0, "highest_filled_orbital": {"eV": 1.66, "percent_on_the_guest": 84}, "lowest_empty_orbital": {"eV": 2.31, "percent_on_the_guest": 58}}}}, "HSE06": {"moments_and_shares": "Hirshfeld's and Voronoi's, in our DFT code", "nearest_atoms_of_the_replaced_atom_Å": {"P": [2.37, 2.37, 2.37, 2.37]}, "by_charge": {"+1": {"nearest_atoms_Å": {"P": [2.37, 2.37, 2.38, 2.38]}, "guest_off_its_site_Å": 0.07, "largest_move_of_a_host_atom_Å": 0.05, "the_cell's_moment_μB": 2, "moment_on_the_guest_μB": 1.6, "highest_filled_orbital": {"eV": -0.21, "percent_on_the_guest": 19}, "lowest_empty_orbital": {"eV": 1.96, "percent_on_the_guest": 36}}, "0": {"nearest_atoms_Å": {"P": [2.41, 2.41, 2.41, 2.42]}, "guest_off_its_site_Å": 0.06, "largest_move_of_a_host_atom_Å": 0.11, "the_cell's_moment_μB": 3, "moment_on_the_guest_μB": 2.2, "highest_filled_orbital": {"eV": 1.15, "percent_on_the_guest": 38}, "lowest_empty_orbital": {"eV": 2.32, "percent_on_the_guest": 36}}, "-1": {"nearest_atoms_Å": {"P": [2.42, 2.42, 2.45, 2.46]}, "guest_off_its_site_Å": 0.01, "largest_move_of_a_host_atom_Å": 0.08, "the_cell's_moment_μB": 4, "moment_on_the_guest_μB": 2.71, "highest_filled_orbital": {"eV": 1.66, "percent_on_the_guest": 39}, "lowest_empty_orbital": {"eV": 2.61, "percent_on_the_guest": 30}}}}, "DD-RSH-CAM": {"moments_and_shares": "Hirshfeld's and Voronoi's, in our DFT code", "nearest_atoms_of_the_replaced_atom_Å": {"P": [2.37, 2.37, 2.37, 2.37]}, "by_charge": {"+1": {"nearest_atoms_Å": {"P": [2.37, 2.37, 2.38, 2.38]}, "guest_off_its_site_Å": 0.08, "largest_move_of_a_host_atom_Å": 0.05, "the_cell's_moment_μB": 2, "moment_on_the_guest_μB": 1.69, "highest_filled_orbital": {"eV": -0.24, "percent_on_the_guest": 1}, "lowest_empty_orbital": {"eV": 2.18, "percent_on_the_guest": 35}}, "0": {"nearest_atoms_Å": {"P": [2.4, 2.4, 2.41, 2.43]}, "guest_off_its_site_Å": 0.06, "largest_move_of_a_host_atom_Å": 0.12, "the_cell's_moment_μB": 3, "moment_on_the_guest_μB": 2.28, "highest_filled_orbital": {"eV": 1.03, "percent_on_the_guest": 36}, "lowest_empty_orbital": {"eV": 2.55, "percent_on_the_guest": 34}}, "-1": {"nearest_atoms_Å": {"P": [2.43, 2.43, 2.47, 2.47]}, "guest_off_its_site_Å": 0.01, "largest_move_of_a_host_atom_Å": 0.11, "the_cell's_moment_μB": 4, "moment_on_the_guest_μB": 2.84, "highest_filled_orbital": {"eV": 1.56, "percent_on_the_guest": 37}, "lowest_empty_orbital": {"eV": 2.83, "percent_on_the_guest": 29}}}}}, "structure": {"host": {"relaxed_in": "r²SCAN", "relaxed_by": "our DFT code", "cell": {"a": 5.478}, "sites": [["Al", "4a", 0, 0, 0], ["P", "4c", 0.25, 0.25, 0.25]], "starting_structure": "a measured one from the Crystallography Open Database"}, "defect_in_r²SCAN": {"supercell_vectors_Å": [[-8.218, 0.0, 8.218], [0.0, 8.218, 8.218], [-8.218, 8.218, 0.0]], "the_16_nearest_atoms_from_the_guest_by_charge_Å": {"+1": [["P", 1.4, -1.34, -1.41], ["P", -1.41, -1.34, 1.39], ["P", 1.36, 1.44, 1.36], ["P", -1.37, 1.43, -1.37], ["Al", 0.02, -2.72, 2.77], ["Al", 2.77, -2.72, 0.03], ["Al", -0.04, -2.71, -2.78], ["Al", -2.78, -2.71, -0.04], ["Al", 2.75, 0.04, 2.75], ["Al", -2.76, 0.04, -2.76], ["Al", 2.76, 0.1, -2.77], ["Al", -2.77, 0.1, 2.76], ["Al", -0.04, 2.81, 2.74], ["Al", 2.75, 2.81, -0.04], ["Al", 0.03, 2.81, -2.75], ["Al", -2.76, 2.81, 0.03]], "0, not settled": [["P", 1.39, -1.43, -1.37], ["P", -1.36, -1.43, 1.4], ["P", 1.45, 1.29, 1.45], ["P", -1.44, 1.32, -1.45], ["Al", -2.75, 2.68, 0.0], ["Al", 2.76, 2.67, 0.01], ["Al", 0.0, 2.68, -2.75], ["Al", 0.01, 2.67, 2.76], ["Al", -2.74, -0.04, 2.76], ["Al", 2.76, -0.04, -2.74], ["Al", -2.74, -2.79, 0.0], ["Al", 0.0, -2.79, -2.75], ["Al", -2.76, -0.08, -2.77], ["Al", 2.76, -2.79, 0.02], ["Al", 0.02, -2.79, 2.77], ["Al", 2.78, -0.08, 2.78]], "-1, not settled": [["P", 1.35, -1.37, -1.35], ["P", -1.35, -1.37, 1.35], ["P", 1.38, 1.37, 1.38], ["P", -1.38, 1.38, -1.38], ["Al", -2.72, -0.03, 2.73], ["Al", 2.74, -0.03, -2.72], ["Al", -2.74, 2.73, -0.01], ["Al", 0.01, -2.75, -2.72], ["Al", 2.75, 2.73, 0.01], ["Al", -2.72, -2.75, 0.01], ["Al", 0.02, 2.73, 2.75], ["Al", -0.01, 2.73, -2.74], ["Al", -2.74, 0.01, -2.74], ["Al", 2.73, -2.75, 0.0], ["Al", 0.0, -2.75, 2.73], ["Al", 2.74, 0.0, 2.74]]}}}, "notes": {"on all the methods": ["Charges from +3 to −3 were calculated, in a supercell of 54 atoms whose images lie 11.6 Å apart. There, at one mean-value k-point, away from Γ, VASP relaxed 42 defect structures with PBEsol, and then, with r²SCAN, the best at each charge that the defect held. A relaxation stops, often at its first step in the second functional, once it is predicted to gain under 4 meV more in the first or 8 meV in the second (16 after its first step), and that gain is counted. One that runs out of steps may have up to 50 meV left. The size correction (after Kumagai and Oba) uses a static permittivity of 9.5. Of the structures in PBEsol, 16 began from random distortions, at charges of +2, +1, 0 and −1. Where PBEsol left other forms near the best there, the lowest few were relaxed in r²SCAN too. That stage found no clearly lower state that is counted.", "Only the nearest neighbours are listed, so longer bonds may be left out.", "Every value leaves out spin–orbit coupling, which in r²SCAN narrows the host's gap by 0.02 eV (1%).", "The host was relaxed with its symmetry kept. On a coarser k-mesh that both codes took, VASP's gap with the supercell's PAW files differs from our DFT code's in HSE06 by +0.004 eV (+0.2%), and in DD-RSH-CAM by +0.014 eV (+0.6%).", "DD-RSH-CAM's share of exact exchange comes from the electronic permittivity in r²SCAN, and wasn't made self-consistent. Fitted to the screening in the random-phase approximation on r²SCAN's bands, its inverse range is 1.23 Å⁻¹.", "The search can still miss a lower structure. In 91 settled defects of a random sample, twelve further random starting structures at each charge that they held lowered the least energy at some Fermi level by over 0.1 eV in 11, in r²SCAN's first supercell. The median of those falls was 0.4 eV (17% of the gap), and the largest 1.9 eV. Counting unstable charges too, 27 of 424 states fell by over 0.1 eV. This record's values include no such further random structures.", "To scale any error here, 0.1 eV is 4.4% of this crystal's gap in HSE06. The tests and other runs of ours that the methods' notes cite mostly used earlier builds of the programs."], "on r²SCAN": ["Aligned by the mean electrostatic potential, HSE06's valence-band top lies 0.30 eV below r²SCAN's, and its conduction-band bottom 0.05 eV above r²SCAN's, whose gap is 1.93 eV with the supercell's settings. Unless it is said below, a deep level stays put while those edges move, so its depth changes by that edge's shift.", "With r²SCAN, VASP also relaxed the states that are stable or nearly so in a larger supercell, of 128 atoms whose images lie 15.5 Å apart, and corrected them likewise. That changed their energies by +0.02 eV at +2, +0.03 eV at +1, +0.10 eV at 0 and +0.03 eV at −1. The results include those changes, while the structures and the relaxation that follows a capture are the first cell's. Any other charge takes the change of the nearest one that was repeated. Counting from the valence-band top, the first cell alone gave (+1/0) at 1.55 eV; (0/−1) at 2.25 eV.", "At a charge of +1, with two unpaired electrons and 87% of the atoms' spin on one Mo, it has 4 P at 2.40 Å, where Al had 4 P at 2.37 Å. At a charge of 0, with three unpaired electrons and 88% of the atoms' spin on one Mo, it has 4 P at 2.42 Å, where Al had 4 P at 2.37 Å. At a charge of −1, it has 4 P at 2.35 to 2.39 Å, where Al had 4 P at 2.37 Å.", "At a charge of 0 the defect can capture a hole from the valence-band top, which frees 1.62 eV. The atoms then move, by 1.8 amu^½ Å in mass-weighted distance, and give 0.24 eV to phonons, so the emission peaks at 1.37 eV. Of that relaxation, 0.06 eV is the correction for the cell's size, mostly for the ions' polarisation beyond it. The motion and its forces are only those within the cell. By the forces that set off that motion, the phonons' mean energy is 41 meV, and so the Huang–Rhys factor is 6.0. That makes the band 0.23 eV wide at half its height in the cold, and 0.29 eV at 300 K. The two states' parabolas cross 1.9 eV up, which is the classical barrier to capture without light. Any error in HSE06's gap passes into these energies. Stiff modes rule the phonons' mean energy, so the Huang–Rhys factor is a lower bound. This isn't the light of a transition within Mo's own d or f shells, which wasn't calculated. In our tests of an earlier version of this method in GaN, emission peaks were 0.15 to 0.9 eV too low, or 4 to 26% of its gap.", "Where Mo has a partly filled d or f shell, its levels are less sure, since r²SCAN misplaces such a shell. The spin isn't settled, since in the first supercell, with one unpaired electron the charge of 0 lies only about 0.05 eV higher than with three; and with two unpaired electrons the charge of −1 lies only about 0.11 eV higher than with none.", "With the Fermi level at the valence-band top, the formation energy is 11.70 eV at a charge of −3. By these runs that charge is never stable, and in a larger cell the defect may not keep it.", "The size correction reaches 1.7 eV in the first supercell, so the energy at a charge of +3 is less sure. The level (0/−1) lies so near the conduction-band bottom that the charge −1 may not be stable.", "The chemical potentials rest on energies at 0 K in r²SCAN, by our DFT code, of the elements, the host and any competing phases, each relaxed within its symmetry and searched for lower magnetic states in small cells. Those phases were picked from lists of known and predicted crystals by earlier calculations and learned potentials' estimates, so one may have been missed. Unmeasured cells that seem to be only the host with a little of the guest weren't counted.", "The formation energy depends only on the difference between the two chemical potentials, and other pairs may give the same."], "on HSE06": ["Our DFT code then relaxed the perfect cell and eleven of the defect's structures in HSE06, on the same lattice. The perfect cell's atoms hardly moved. The valence-band top is the perfect cell's highest level, moved by HSE06's step from its k-point to the true top, and the gap of 2.3 eV is HSE06's by our DFT code.", "At each structure's end our DFT code searched for a lower electronic state, with the net spin free. The atoms were held in that search, so it can miss a state that is lower only once they have moved. For the states that count it found none more than 0.03 eV lower.", "At a charge of −1 the defect was also relaxed from the structure and spin that it has in DD-RSH-CAM, which gave the state that counts, whose gain on relaxing is from there. At a charge of −2 the defect was also relaxed from the structure and spin that it has in DD-RSH-CAM, which gave the state that counts, whose gain on relaxing is from there.", "With r²SCAN, VASP also relaxed the states that are stable or nearly so in a larger supercell, of 128 atoms whose images lie 15.5 Å apart, and corrected them likewise. That changed their energies by +0.02 eV at +2, +0.03 eV at +1, +0.10 eV at 0 and +0.03 eV at −1. HSE06 wasn't run in that cell, and its energies at those charges are given the same changes. Any other charge takes the change of the nearest one that was repeated.", "As the Fermi level rises through the gap, the defect's charge goes from +1 to 0, then −1. (+1/0) lies 1.46 eV above the valence-band top and 0.83 eV below the conduction-band bottom. (0/−1) lies 2.08 eV above the valence-band top and 0.20 eV below the conduction-band bottom.", "Counting from the valence-band top, the study from r²SCAN's energies, in the same gap, has (+1/0) at 1.62 eV; (0/−1) at 2.18 eV.", "At a charge of +1, with two unpaired electrons and 80% of the atoms' spin on one Mo, it has 4 P at 2.37 Å, where Al had 4 P at 2.37 Å. At a charge of 0, with three unpaired electrons and 73% of the atoms' spin on one Mo, it has 4 P at 2.41 Å, where Al had 4 P at 2.37 Å. At a charge of −1, with four unpaired electrons and 68% of the atoms' spin on one Mo, it has 4 P at 2.42 to 2.46 Å, where Al had 4 P at 2.37 Å.", "The defect's own relaxation in HSE06 gained 0.02 eV at +3, 0.01 eV at +2, 0.01 eV at +1, 0.01 eV at 0, 0.01 eV at −1, 0.00 eV at −2 and 0.01 eV at −3.", "At a charge of 0 the defect can capture a hole from the valence-band top, which frees 1.46 eV. The atoms then move, by 1.9 amu^½ Å in mass-weighted distance, and give 0.26 eV to phonons, so the emission peaks at 1.20 eV. Of that relaxation, 0.06 eV is the correction for the cell's size, mostly for the ions' polarisation beyond it. The motion and its forces are only those within the cell. By the forces that set off that motion, the phonons' mean energy is 41 meV, and so the Huang–Rhys factor is 6.2. That makes the band 0.24 eV wide at half its height in the cold, and 0.30 eV at 300 K. The two states' parabolas cross 1.4 eV up, which is the classical barrier to capture without light. Any error in HSE06's gap passes into these energies. Stiff modes rule the phonons' mean energy, so the Huang–Rhys factor is a lower bound. This isn't the light of a transition within Mo's own d or f shells, which wasn't calculated. This hybrid's light, as it's calculated here, wasn't checked against measurement.", "Where Mo has a partly filled d or f shell, its levels are less sure, since its starting structures and spins come from semilocal functionals, and a hybrid too can misplace such a shell."], "on DD-RSH-CAM": ["Our DFT code then relaxed the perfect cell and nine of the defect's structures in DD-RSH-CAM, on the same lattice. The perfect cell's atoms hardly moved. The valence-band top is the perfect cell's highest level, moved by DD-RSH-CAM's step from its k-point to the true top, and the gap of 2.5 eV is DD-RSH-CAM's by our DFT code. DD-RSH-CAM's share of exact exchange falls from 100% at short range to 14% at long range, which is the inverse of the crystal's electronic permittivity, and is half way between at 0.4 Å.", "At each structure's end our DFT code searched for a lower electronic state, with the net spin free. The atoms were held in that search, so it can miss a state that is lower only once they have moved. At a charge of −1 the state that counts is that search's, with four unpaired electrons, and lies 0.26 eV below the state with two unpaired electrons from which the search began, which is part of its gain on relaxing. At a charge of −2 the state that counts is that search's, with five unpaired electrons, and lies 0.35 eV below the state with one unpaired electron from which the search began, which is part of its gain on relaxing.", "With r²SCAN, VASP also relaxed the states that are stable or nearly so in a larger supercell, of 128 atoms whose images lie 15.5 Å apart, and corrected them likewise. That changed their energies by +0.02 eV at +2, +0.03 eV at +1, +0.10 eV at 0 and +0.03 eV at −1. DD-RSH-CAM wasn't run in that cell, and its energies at those charges are given the same changes. Any other charge takes the change of the nearest one that was repeated.", "As the Fermi level rises through the gap, the defect's charge goes from +1 to 0, then −1. (+1/0) lies 1.53 eV above the valence-band top and 0.96 eV below the conduction-band bottom. (0/−1) lies 2.17 eV above the valence-band top and 0.32 eV below the conduction-band bottom.", "Counting from the valence-band top, the study from r²SCAN's energies, in HSE06's gap of 2.3 eV, has (+1/0) at 1.62 eV; (0/−1) at 2.18 eV. That puts (+1/0) 0.67 eV and (0/−1) 0.10 eV below HSE06's conduction-band bottom.", "At a charge of +1, with two unpaired electrons and 84% of the atoms' spin on one Mo, it has 4 P at 2.38 Å, where Al had 4 P at 2.37 Å. At a charge of 0, with three unpaired electrons and 76% of the atoms' spin on one Mo, it has 4 P at 2.41 Å, where Al had 4 P at 2.37 Å. At a charge of −1, with four unpaired electrons and 71% of the atoms' spin on one Mo, it has 4 P at 2.43 to 2.47 Å, where Al had 4 P at 2.37 Å.", "The defect's own relaxation in DD-RSH-CAM gained 0.02 eV at +3, 0.01 eV at +2, 0.01 eV at +1, 0.01 eV at 0, 0.27 eV at −1, 0.36 eV at −2 and 0.01 eV at −3.", "At a charge of 0 the defect can capture a hole from the valence-band top, which frees 1.53 eV. The atoms then move, by 2.1 amu^½ Å in mass-weighted distance, and give 0.30 eV to phonons, so the emission peaks at 1.23 eV. Of that relaxation, 0.06 eV is the correction for the cell's size, mostly for the ions' polarisation beyond it. The motion and its forces are only those within the cell. By the forces that set off that motion, the phonons' mean energy is 41 meV, and so the Huang–Rhys factor is 7.2. That makes the band 0.26 eV wide at half its height in the cold, and 0.32 eV at 300 K. The two states' parabolas cross 1.3 eV up, which is the classical barrier to capture without light. Any error in DD-RSH-CAM's gap passes into these energies. Stiff modes rule the phonons' mean energy, so the Huang–Rhys factor is a lower bound. This isn't the light of a transition within Mo's own d or f shells, which wasn't calculated. This hybrid's light, as it's calculated here, wasn't checked against measurement.", "Where Mo has a partly filled d or f shell, its levels are less sure, since its starting structures and spins come from semilocal functionals, and a hybrid too can misplace such a shell."]}, "run_times": ["HSE06 single point, with a search for lower states, in our DFT code, 2 runs (54 atoms): 66 to 160 s each on 8 vCPUs (AMD EPYC, Intel Xeon).", "HSE06 relaxation, with a search for lower states, in our DFT code, 13 runs (54 atoms): 26 to 1,078 s each on 8 vCPUs (AMD EPYC, Intel Xeon).", "HSE06 band edges of the host in our DFT code (2 atoms): 4 s on 16 vCPUs (AMD EPYC).", "DD-RSH-CAM single point, with a search for lower states, in our DFT code, 2 runs (54 atoms): 87 to 176 s each on 8 vCPUs (AMD EPYC, Intel Xeon).", "DD-RSH-CAM relaxation, with a search for lower states, in our DFT code, 11 runs (54 atoms): 34 to 2,186 s each on 8 vCPUs (AMD EPYC, Intel Xeon).", "DD-RSH-CAM band edges of the host in our DFT code (2 atoms): 5 s on 16 vCPUs (AMD EPYC).", "HSE06 single point of a reference in our DFT code, 2 runs (1 atoms): 11 s each on 8 vCPUs (AMD EPYC).", "r²SCAN single point, with a search for lower states, in our DFT code, 4 runs (54 atoms): 92 to 355 s each on 8 vCPUs (Intel Xeon).", "r²SCAN single point of a reference in our DFT code, 2 runs (1 atoms): 3 to 4 s each on 8 vCPUs (AMD EPYC)."]}